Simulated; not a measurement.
{"formula": "LaIrIn5", "space_group": "P4/mmm", "property": "relaxed structure and formation energy", "method": {"name": "r²SCAN", "program": "dft", "known_error": "On alloys and other crystals with few anions or none in our tests, it missed measured formation enthalpies by 0.05 eV per atom and volumes by 1.5% on average."}, "notes": ["A learned potential took the relaxation's first steps, and DFT finished it. No distortion of lower symmetry was looked for, except any that an order of spins or orbitals brings, so the crystal may be unstable against one.", "The values with spin–orbit coupling rest on a further run, with no atom moved. All the others leave it out.", "The hull is built from a list of measured and predicted phases of these elements, in the same method. Most of those were relaxed by a learned potential and then loosely by DFT, which in a few left the potential's cell as it was.", "In our tests the cohesive energies of 22 transition metals missed by 0.4 eV per atom on average, and a compound carries its elements' errors in proportion.", "The states at the Fermi level are averaged over about 0.1 eV.", "A label such as In1 counts that element's sites, in the structure's order.", "The formation energy is relative to double hcp La, fcc Ir and tetragonal In.", "Our list of phases has no other structure of this formula, so none was compared."], "values": {"formation_energy_eV_per_atom": -0.533, "energy_above_hull_meV_per_atom": 0, "cohesive_energy_eV_per_atom": 3.83, "band_gap_eV": 0.0, "states_at_fermi_level_per_eV_per_atom": 0.33, "unenhanced_sommerfeld_coefficient_mJ_per_K2_per_mol_of_atoms": 0.77, "density_g_per_cm3": 8.87, "volume_Å3_per_atom": 24.22, "magnetic_order": "none", "formation_energy_with_spin_orbit_eV_per_atom": -0.532, "band_gap_with_spin_orbit_eV": 0.0, "states_at_fermi_level_with_spin_orbit_per_eV_per_atom": 0.33, "dimensions_of_bonding": 3, "is_polar": false, "nearest_neighbours_Å": {"Ir–In": 2.78, "In–In": 2.93, "La–In": 3.32}, "neighbours": {"La": "12 In (8 at 3.32 and 4 at 3.33 Å)", "Ir": "8 In at 2.78 Å [cube]", "In1": "8 In at 3.32 Å and 4 La at 3.33 Å [cuboctahedron]", "In2": "2 Ir at 2.78 Å, 7 In (1 at 2.93, 2 at 3.32 and 4 at 3.33 Å) and 2 La at 3.32 Å"}, "shortest_distances_of_other_pairs_Å": {"La–Ir": 3.81}, "lowest_mixture_of_other_formulas": [{"formula": "La2IrIn8", "space_group": "P4/mmm", "share_of_atoms": 0.524, "formation_energy_eV_per_atom": -0.555}, {"formula": "LaIrIn4", "space_group": "Cmcm", "share_of_atoms": 0.286, "formation_energy_eV_per_atom": -0.574, "structure_is_from": "Alexandria"}, {"formula": "IrIn3", "space_group": "Pnma", "share_of_atoms": 0.191, "formation_energy_eV_per_atom": -0.269, "structure_is_from": "the Materials Project"}], "energy_above_that_mixture_meV_per_atom": -28}, "structure": {"cell": {"a": 4.716, "c": 7.621}, "sites": [["La", "1a", 0, 0, 0], ["Ir", "1b", 0, 0, 0.5], ["In", "1c", 0.5, 0.5, 0], ["In", "4i", 0, 0.5, 0.3076]], "relaxed_in": "r²SCAN", "before_relaxation": {"source": "a calculated one from the Materials Project", "space_group": "P4/mmm", "cell": {"a": 4.72, "c": 7.63}, "sites": [["La", "1a", 0, 0, 0], ["Ir", "1b", 0, 0, 0.5], ["In", "1c", 0.5, 0.5, 0], ["In", "4i", 0, 0.5, 0.3071]]}}, "notes_on_the_results": {"notes": ["The relaxed crystal is itself among the listed phases, one from the Materials Project, and the Materials Project or the COD lists a sample in its space group.", "No lower state came from starting with parallel or opposed spins."]}, "run_times": {"relaxation_and_ground_state": ["r²SCAN single point, 10 runs: from 4 s (7 atoms, 192 k-points, light settings) to 1.9 min (14 atoms, 128 k-points, spin-polarised, light settings) on 4 vCPUs, summing to 5.7 min.", "r²SCAN relaxation (7 atoms, 216 k-points, 5 steps): 41 s on 4 vCPUs (Intel Xeon).", "r²SCAN single point with band energies (7 atoms, 294 k-points, bands at 144 k-points): 30 s on 4 vCPUs (Intel Xeon).", "r²SCAN single point with density of states (7 atoms, 108 k-points, 864-point k-mesh for the density of states): 16 s on 4 vCPUs (AMD EPYC 9R45).", "r²SCAN+SOC single point with density of states (7 atoms, 108 k-points, 864-point k-mesh for the density of states): 6.2 min on 4 vCPUs (AMD EPYC 7R43).", "Together these used 54 vCPU-minutes."]}}